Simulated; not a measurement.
{"material": "amorphous Mg₁O₀.₆₁N₀.₂₆ on monolayer WSe₂", "family": "amorphous insulators on monolayer channels", "design": {"channel": "WSe2", "host": "Mg", "guest": null, "share": 0.3, "nitrogen": 0.3}, "what": "one periodic stack of amorphous Mg₁O₀.₆₁N₀.₂₆ and monolayer WSe₂, with two interfaces", "formula": "Mg88W12H8N24O56Se24", "method": "A stack is periodic, with one perfect trigonal prismatic sheet of 12 formula units between the two faces of a film of the insulator. The film was melted and quenched alone by the learned potential PET-MAD, with every mass set to 25 u, and four hydrogens on each face, which extra anions balance (two H₂O in an oxide). Restraints kept it within 21 Å, the anions apart, and each hydrogen on an anion near its face. That potential, with D3's dispersion, laid the sheet on the film and set the stack's height. Then r²SCAN+rVV10 relaxed its atoms for up to about eight steps at Γ, and r²SCAN at one other k-point lined up the sheet and the film's middle by the potentials at their atoms. The insulator's edges are medians over 6 cells of the glass alone, which PET-MAD quenched and r²SCAN relaxed. They are from PBE0 with 1/ε∞ of exact exchange, in one snapshot of PET-MAD's zero-point and 300 K vibrations. The sheet is cut from the 2H crystal, as r²SCAN+rVV10 relaxes that. Its edges are the free sheet's in HSE06, each moved as spin–orbit coupling moves r²SCAN's. The code is our DFT code, but for the crystal, the spin–orbit shifts and the glass's ε∞, which are VASP's.", "check_against_measurements": {"summary": "This method failed its check, against 20 barriers for holes by photoemission on MoS₂ and WS₂ of one or more layers. A change of insulator was 1.31 eV off (root mean square), where 0.5 was allowed and predicting no change gives 1.28. The values were 1.0 eV off, and the worst, one each of TiO₂ and ZnO, 2.5 eV. Three changes of channel on silica were 0.95 eV off, against 0.57. Six conduction edges by internal photoemission were from 0.4 eV too low to 1.4 eV too high. These figures are from before hydrogen was tethered to the anions in the melt. The channel's gap, which the barrier for electrons subtracts, is unchecked, as are the density, the permittivity and the bonds.", "properties": {}}, "caveats": ["The barriers rest on the dipoles of the film's faces, which the potential and the assumed amount of hydrogen set, and the standard errors leave that out. The potential feels no long-range field, and nothing keeps a film unpolarised. So a stack's barriers are for the film's middle, between faces whose own can differ by 2 eV. An insulator that is grown on a sheet may meet it quite differently, and its screening of the sheet's gap isn't included.", "A stack has a gap if r²SCAN gives it over 0.3 eV at its one k-point. The others are averaged in, and the mean is unsound if they are the majority.", "By our own rule, a cell is partly crystallised if its cations' strongest Bragg peak is over half a perfect crystal's. Glassy ones have 0.15 to 0.4 of it, and some lie between.", "The hybrid's gaps of these glasses can miss those of real films by about 2 eV either way. Silica's is 9.9 eV against a measured 8.9 (Afanas'ev and Stesmans, 2000).", "The quick quench leaves defects in some films, such as molecules of water, or silicon with under four anions."], "this_stack": {"electron_barrier_ev": 1.41, "hole_barrier_ev": 0.081, "r2scan_gap_at_one_k_point_ev": 0.451}, "mean_of_all_stacks": {"electron_barrier_ev": 1.495, "hole_barrier_ev": -0.004, "percent_with_a_gap": 75.0}, "partly_crystallised": false, "strongest_bragg_peak_of_the_cations": 0.183, "closest_pair_across_without_hydrogen": {"atoms": "Se–Mg", "angstrom": 2.74}, "hydrogens_on_no_anion": 0, "oxygens_with_two_or_more_hydrogens": 0, "quench_ps": 15.0, "structure_from_learned_potential": {"lattice_angstrom": [[11.424, 0.0, 0.0], [-5.712, 9.894, 0.0], [0.0, 0.0, 27.029]], "sites_fractional": [["W", 0.1666, 0.6915, 0.0541], ["Se", 0.8342, 0.3591, 0.9942], ["Se", 0.8341, 0.3602, 0.1173], ["W", 0.3355, 0.0277, 0.0548], ["Se", 0.0003, 0.694, 0.9936], ["Se", 0.0026, 0.6939, 0.1166], ["W", 0.1695, 0.194, 0.0558], ["Se", 0.8354, 0.8619, 0.9944], ["Se", 0.8341, 0.8585, 0.1171], ["W", 0.3363, 0.5262, 0.0546], ["Se", 0.0006, 0.1938, 0.9955], ["Se", 0.0015, 0.1925, 0.1175], ["W", 0.5042, 0.8588, 0.0543], ["Se", 0.1671, 0.5241, 0.9936], ["Se", 0.1702, 0.5273, 0.1159], ["W", 0.5013, 0.3602, 0.0549], ["Se", 0.1693, 0.0271, 0.9947], ["Se", 0.169, 0.0269, 0.1169], ["W", 0.6675, 0.6934, 0.0547], ["Se", 0.3343, 0.3585, 0.9931], ["Se", 0.3364, 0.361, 0.1167], ["W", 0.8334, 0.026, 0.0562], ["Se", 0.5019, 0.692, 0.9923], ["Se", 0.5018, 0.6924, 0.1165], ["W", 0.6685, 0.1922, 0.0554], ["Se", 0.3355, 0.8596, 0.993], ["Se", 0.3358, 0.8595, 0.1132], ["W", 0.8353, 0.5269, 0.0553], ["Se", 0.5028, 0.1937, 0.9934], ["Se", 0.501, 0.1926, 0.1159], ["W", 0.0019, 0.8605, 0.0553], ["Se", 0.6688, 0.527, 0.9937], ["Se", 0.6683, 0.5274, 0.1162], ["W", 0.0007, 0.3603, 0.0561], ["Se", 0.6699, 0.0271, 0.9934], ["Se", 0.6661, 0.0248, 0.1172], ["N", 0.0443, 0.5065, 0.523], ["Mg", 0.8406, 0.5773, 0.6372], ["O", 0.5727, 0.1456, 0.2909], ["O", 0.4244, 0.8001, 0.2233], ["Mg", 0.1818, 0.3649, 0.6553], ["N", 0.2634, 0.37, 0.7999], ["Mg", 0.0906, 0.604, 0.4508], ["O", 0.311, 0.1914, 0.4368], ["Mg", 0.9746, 0.3609, 0.5825], ["Mg", 0.4744, 0.4879, 0.6017], ["O", 0.1049, 0.4985, 0.3207], ["Mg", 0.622, 0.1388, 0.3603], ["Mg", 0.4189, 0.1013, 0.7255], ["Mg", 0.4541, 0.1237, 0.43], ["Mg", 0.5149, 0.7195, 0.5598], ["O", 0.1048, 0.2441, 0.4931], ["Mg", 0.0835, 0.0153, 0.3453], ["Mg", 0.0683, 0.4054, 0.2554], ["Mg", 0.3908, 0.572, 0.8001], ["Mg", 0.5801, 0.6263, 0.3292], ["Mg", 0.4437, 0.2979, 0.4969], ["O", 0.9603, 0.178, 0.8076], ["O", 0.5975, 0.074, 0.5765], ["Mg", 0.1476, 0.9132, 0.7871], ["O", 0.3419, 0.8251, 0.3166], ["O", 0.293, 0.3803, 0.3717], ["Mg", 0.7561, 0.3555, 0.7768], ["Mg", 0.5562, 0.5982, 0.7255], ["Mg", 0.3344, 0.4027, 0.2996], ["O", 0.2453, 0.0869, 0.7435], ["N", 0.9299, 0.385, 0.7418], ["N", 0.0571, 0.0663, 0.8915], ["N", 0.5105, 0.2002, 0.6609], ["Mg", 0.8586, 0.1543, 0.416], ["N", 0.3876, 0.4108, 0.6736], ["O", 0.7209, 0.0124, 0.7578], ["O", 0.9986, 0.6568, 0.6873], ["O", 0.8068, 0.9729, 0.4321], ["O", 0.5445, 0.7114, 0.3886], ["Mg", 0.2206, 0.6197, 0.5705], ["O", 0.0438, 0.9351, 0.4097], ["O", 0.2702, 0.6284, 0.4265], ["N", 0.0686, 0.9608, 0.5259], ["Mg", 0.5761, 0.3809, 0.6969], ["O", 0.4046, 0.7182, 0.8499], ["Mg", 0.1931, 0.9887, 0.4597], ["Mg", 0.2692, 0.0883, 0.5517], ["Mg", 0.4951, 0.8365, 0.3562], ["O", 0.4886, 0.9807, 0.4007], ["Mg", 0.1872, 0.0941, 0.2547], ["Mg", 0.2378, 0.9121, 0.3053], ["N", 0.9143, 0.9025, 0.6516], ["Mg", 0.8849, 0.7503, 0.7107], ["O", 0.167, 0.8701, 0.8622], ["Mg", 0.0791, 0.3412, 0.7682], ["Mg", 0.5156, 0.1489, 0.8271], ["N", 0.2533, 0.8167, 0.5846], ["Mg", 0.5594, 0.7556, 0.2497], ["O", 0.3689, 0.3012, 0.5631], ["O", 0.4825, 0.4771, 0.4634], ["Mg", 0.6694, 0.5052, 0.2584], ["Mg", 0.2213, 0.0446, 0.8898], ["O", 0.6446, 0.3568, 0.2176], ["Mg", 0.6228, 0.9091, 0.6976], ["O", 0.8048, 0.9654, 0.5436], ["Mg", 0.4532, 0.3555, 0.8204], ["O", 0.0392, 0.7916, 0.3194], ["Mg", 0.3827, 0.0035, 0.6309], ["Mg", 0.3602, 0.2345, 0.6363], ["Mg", 0.7951, 0.4193, 0.8718], ["Mg", 0.3913, 0.6561, 0.6671], ["O", 0.849, 0.5421, 0.8097], ["N", 0.4905, 0.8124, 0.4984], ["O", 0.5232, 0.4258, 0.3134], ["Mg", 0.4726, 0.2305, 0.3169], ["Mg", 0.3583, 0.8257, 0.4455], ["Mg", 0.2647, 0.2752, 0.7353], ["Mg", 0.2895, 0.6614, 0.2774], ["Mg", 0.7547, 0.3704, 0.4436], ["Mg", 0.8651, 0.9759, 0.7878], ["Mg", 0.834, 0.7952, 0.5454], ["O", 0.625, 0.4312, 0.8717], ["Mg", 0.6272, 0.2008, 0.5235], ["O", 0.1747, 0.8029, 0.4621], ["Mg", 0.6869, 0.9618, 0.4879], ["N", 0.8446, 0.4049, 0.6152], ["O", 0.6897, 0.6869, 0.2624], ["Mg", 0.4401, 0.6358, 0.451], ["O", 0.4486, 0.958, 0.8027], ["Mg", 0.8671, 0.803, 0.2949], ["O", 0.8874, 0.235, 0.2505], ["O", 0.6413, 0.639, 0.5659], ["Mg", 0.6912, 0.9805, 0.5987], ["O", 0.6275, 0.9152, 0.2991], ["O", 0.7155, 0.2422, 0.8396], ["Mg", 0.1839, 0.2647, 0.428], ["O", 0.7927, 0.7397, 0.4737], ["Mg", 0.8139, 0.0688, 0.3034], ["N", 0.9138, 0.5279, 0.4044], ["N", 0.0643, 0.2538, 0.5953], ["O", 0.773, 0.6835, 0.3602], ["Mg", 0.2088, 0.4903, 0.3769], ["N", 0.1894, 0.2908, 0.243], ["O", 0.7681, 0.0969, 0.6584], ["O", 0.9822, 0.5424, 0.8912], ["Mg", 0.0048, 0.1026, 0.5444], ["Mg", 0.2562, 0.7971, 0.2051], ["O", 0.4159, 0.6006, 0.2917], ["N", 0.4691, 0.7248, 0.7405], ["O", 0.737, 0.9331, 0.8483], ["O", 0.7849, 0.2145, 0.474], ["O", 0.3453, 0.5433, 0.5706], ["O", 0.2333, 0.0492, 0.6219], ["Mg", 0.7132, 0.7448, 0.6373], ["Mg", 0.9897, 0.1474, 0.231], ["O", 0.3752, 0.1773, 0.8552], ["N", 0.2635, 0.9671, 0.2312], ["Mg", 0.2275, 0.3536, 0.5485], ["Mg", 0.4274, 0.9288, 0.5401], ["N", 0.9604, 0.8766, 0.7677], ["Mg", 0.9632, 0.7335, 0.3908], ["O", 0.6852, 0.4026, 0.5079], ["Mg", 0.8651, 0.9029, 0.8877], ["Mg", 0.7434, 0.2899, 0.2595], ["O", 0.5552, 0.5528, 0.7954], ["N", 0.7024, 0.5918, 0.6825], ["Mg", 0.9365, 0.9318, 0.4652], ["O", 0.3417, 0.9026, 0.692], ["O", 0.8086, 0.193, 0.3537], ["Mg", 0.7852, 0.1219, 0.8329], ["O", 0.8357, 0.7266, 0.8813], ["O", 0.2717, 0.102, 0.3212], ["N", 0.4193, 0.0942, 0.5042], ["Mg", 0.1035, 0.7794, 0.5322], ["Mg", 0.0009, 0.5895, 0.7624], ["Mg", 0.9869, 0.7071, 0.8645], ["O", 0.1761, 0.7391, 0.7822], ["N", 0.0667, 0.2111, 0.7068], ["O", 0.9233, 0.6907, 0.5726], ["Mg", 0.9513, 0.1052, 0.646], ["O", 0.8136, 0.4736, 0.2932], ["N", 0.1166, 0.6047, 0.233], ["Mg", 0.7259, 0.7789, 0.4113], ["Mg", 0.1269, 0.2109, 0.8395], ["O", 0.1854, 0.5611, 0.6518], ["Mg", 0.741, 0.4854, 0.3588], ["Mg", 0.4891, 0.9563, 0.2683], ["N", 0.5659, 0.7971, 0.6316], ["Mg", 0.2923, 0.8125, 0.8423], ["O", 0.0401, 0.3273, 0.4108], ["Mg", 0.5727, 0.8686, 0.804], ["Mg", 0.8668, 0.5017, 0.547], ["Mg", 0.1854, 0.7467, 0.6569], ["Mg", 0.6562, 0.5638, 0.4992], ["O", 0.5534, 0.2814, 0.7663], ["Mg", 0.0022, 0.3402, 0.4819], ["Mg", 0.0102, 0.6103, 0.2952], ["Mg", 0.982, 0.4701, 0.6745], ["Mg", 0.8611, 0.1808, 0.7237], ["Mg", 0.9429, 0.3891, 0.3629], ["Mg", 0.3501, 0.8121, 0.7487], ["N", 0.9681, 0.0144, 0.286], ["Mg", 0.064, 0.0217, 0.7122], ["Mg", 0.4479, 0.3672, 0.3991], ["Mg", 0.7222, 0.608, 0.8303], ["Mg", 0.0539, 0.9006, 0.6071], ["Mg", 0.6837, 0.2157, 0.6342], ["N", 0.5898, 0.2936, 0.3908], ["H", 0.0673, 0.5855, 0.1998], ["H", 0.5823, 0.3078, 0.1916], ["H", 0.2431, 0.3393, 0.2118], ["H", 0.3447, 0.0402, 0.2122], ["H", 0.432, 0.7087, 0.8826], ["H", 0.0612, 0.1226, 0.9214], ["H", 0.5915, 0.4368, 0.9036], ["H", 0.0337, 0.5361, 0.9179]]}, "structure_after_r2scan": {"lattice_angstrom": [[11.424, 0.0, 0.0], [-5.712, 9.894, 0.0], [0.0, 0.0, 27.029]], "sites_fractional": [["W", 0.1995, 0.7284, 0.0527], ["Se", 0.8647, 0.3941, 0.9919], ["Se", 0.8655, 0.3955, 0.1155], ["W", 0.3659, 0.0615, 0.0528], ["Se", 0.0324, 0.7297, 0.9913], ["Se", 0.033, 0.7291, 0.1151], ["W", 0.2012, 0.2294, 0.0531], ["Se", 0.8673, 0.8963, 0.9919], ["Se", 0.867, 0.8951, 0.1156], ["W", 0.3682, 0.5622, 0.0526], ["Se", 0.0326, 0.2305, 0.9928], ["Se", 0.0337, 0.2289, 0.1154], ["W", 0.5351, 0.8947, 0.0527], ["Se", 0.1999, 0.5616, 0.9914], ["Se", 0.2027, 0.5625, 0.1145], ["W", 0.5353, 0.3972, 0.0524], ["Se", 0.2008, 0.0623, 0.9919], ["Se", 0.2008, 0.0633, 0.1154], ["W", 0.7008, 0.7281, 0.0531], ["Se", 0.3676, 0.3952, 0.9905], ["Se", 0.3687, 0.3964, 0.1146], ["W", 0.866, 0.0619, 0.0539], ["Se", 0.5351, 0.7286, 0.9906], ["Se", 0.5343, 0.7282, 0.1149], ["W", 0.6999, 0.2272, 0.0535], ["Se", 0.3672, 0.8947, 0.9907], ["Se", 0.3688, 0.8966, 0.1133], ["W", 0.8655, 0.5623, 0.053], ["Se", 0.5342, 0.2286, 0.991], ["Se", 0.5313, 0.2273, 0.1133], ["W", 0.0344, 0.8966, 0.0535], ["Se", 0.7014, 0.564, 0.9903], ["Se", 0.6998, 0.5621, 0.1153], ["W", 0.0328, 0.3967, 0.0539], ["Se", 0.7012, 0.0621, 0.9911], ["Se", 0.6989, 0.0607, 0.1157], ["N", 0.0312, 0.494, 0.5232], ["Mg", 0.8363, 0.5743, 0.6402], ["O", 0.56, 0.1335, 0.2892], ["O", 0.4168, 0.7906, 0.2196], ["Mg", 0.1673, 0.3553, 0.6542], ["N", 0.2629, 0.3683, 0.7992], ["Mg", 0.0794, 0.5922, 0.4514], ["O", 0.2971, 0.1793, 0.4346], ["Mg", 0.9606, 0.3495, 0.5828], ["Mg", 0.4563, 0.4738, 0.5973], ["O", 0.0943, 0.4862, 0.3191], ["Mg", 0.6112, 0.1268, 0.3593], ["Mg", 0.4182, 0.1052, 0.7245], ["Mg", 0.4412, 0.111, 0.4285], ["Mg", 0.504, 0.7107, 0.5613], ["O", 0.0909, 0.231, 0.4922], ["Mg", 0.0758, 0.0054, 0.3461], ["Mg", 0.0572, 0.393, 0.2541], ["Mg", 0.3903, 0.5709, 0.8047], ["Mg", 0.5695, 0.6138, 0.3282], ["Mg", 0.427, 0.2831, 0.4958], ["O", 0.9607, 0.1834, 0.812], ["O", 0.5757, 0.064, 0.5798], ["Mg", 0.1477, 0.9137, 0.7868], ["O", 0.3308, 0.8125, 0.3129], ["O", 0.2826, 0.369, 0.3702], ["Mg", 0.7505, 0.3642, 0.778], ["Mg", 0.603, 0.6352, 0.7439], ["Mg", 0.3247, 0.3916, 0.2983], ["O", 0.2453, 0.0892, 0.7451], ["N", 0.9236, 0.3861, 0.7433], ["N", 0.0695, 0.0746, 0.8938], ["N", 0.5049, 0.2061, 0.6609], ["Mg", 0.8478, 0.1417, 0.4156], ["N", 0.3713, 0.4028, 0.6698], ["O", 0.718, 0.0179, 0.7583], ["O", 0.0024, 0.6593, 0.6888], ["O", 0.7975, 0.9601, 0.4317], ["O", 0.5322, 0.6979, 0.3878], ["Mg", 0.2103, 0.6092, 0.5709], ["O", 0.0332, 0.9176, 0.4091], ["O", 0.2605, 0.618, 0.4256], ["N", 0.0566, 0.9484, 0.5263], ["Mg", 0.5598, 0.388, 0.6956], ["O", 0.3984, 0.7149, 0.8541], ["Mg", 0.1826, 0.976, 0.4601], ["Mg", 0.2565, 0.0743, 0.552], ["Mg", 0.4803, 0.8215, 0.3554], ["O", 0.4746, 0.9673, 0.3985], ["Mg", 0.1745, 0.0813, 0.2539], ["Mg", 0.2239, 0.897, 0.3025], ["N", 0.9098, 0.8962, 0.6538], ["Mg", 0.8915, 0.7546, 0.712], ["O", 0.174, 0.8813, 0.8623], ["Mg", 0.0699, 0.3364, 0.7679], ["Mg", 0.5197, 0.1498, 0.8274], ["N", 0.2435, 0.807, 0.5846], ["Mg", 0.5505, 0.7434, 0.2485], ["O", 0.3527, 0.2869, 0.5616], ["O", 0.4714, 0.465, 0.4628], ["Mg", 0.6623, 0.4936, 0.2581], ["Mg", 0.2352, 0.0582, 0.8889], ["O", 0.6485, 0.3536, 0.2141], ["Mg", 0.6093, 0.9073, 0.6982], ["O", 0.7908, 0.9539, 0.5451], ["Mg", 0.4399, 0.3486, 0.8165], ["O", 0.027, 0.776, 0.3172], ["Mg", 0.3874, 0.0043, 0.6302], ["Mg", 0.348, 0.2264, 0.6354], ["Mg", 0.8158, 0.4189, 0.8742], ["Mg", 0.3962, 0.6253, 0.6744], ["O", 0.8522, 0.5474, 0.8152], ["N", 0.4807, 0.8036, 0.4988], ["O", 0.5121, 0.4126, 0.3106], ["Mg", 0.4608, 0.2181, 0.3177], ["Mg", 0.3485, 0.8147, 0.4459], ["Mg", 0.2568, 0.2747, 0.7335], ["Mg", 0.2789, 0.6487, 0.2749], ["Mg", 0.7434, 0.3585, 0.4441], ["Mg", 0.8703, 0.9895, 0.7841], ["Mg", 0.8216, 0.7839, 0.5465], ["O", 0.6548, 0.4303, 0.8923], ["Mg", 0.6112, 0.1873, 0.5237], ["O", 0.1653, 0.7909, 0.463], ["Mg", 0.6779, 0.9495, 0.4877], ["N", 0.8403, 0.4023, 0.618], ["O", 0.681, 0.6752, 0.2607], ["Mg", 0.4287, 0.6242, 0.4519], ["O", 0.4506, 0.9573, 0.8059], ["Mg", 0.8573, 0.7908, 0.2945], ["O", 0.8761, 0.2228, 0.2493], ["O", 0.6288, 0.6258, 0.5669], ["Mg", 0.6741, 0.9706, 0.5994], ["O", 0.616, 0.901, 0.2981], ["O", 0.717, 0.2453, 0.8398], ["Mg", 0.1719, 0.2549, 0.4273], ["O", 0.7789, 0.7268, 0.4742], ["Mg", 0.8019, 0.0536, 0.304], ["N", 0.9026, 0.5152, 0.4042], ["N", 0.0503, 0.2423, 0.595], ["O", 0.7613, 0.6705, 0.3591], ["Mg", 0.1988, 0.4796, 0.376], ["N", 0.1789, 0.279, 0.2419], ["O", 0.7557, 0.0911, 0.658], ["O", 0.0037, 0.5542, 0.8916], ["Mg", 0.9916, 0.0897, 0.5443], ["Mg", 0.2466, 0.7852, 0.2018], ["O", 0.406, 0.5893, 0.2896], ["N", 0.4766, 0.7237, 0.7467], ["O", 0.742, 0.9354, 0.8478], ["O", 0.7715, 0.2004, 0.4733], ["O", 0.3334, 0.5323, 0.5658], ["O", 0.2272, 0.0387, 0.6227], ["Mg", 0.7045, 0.7374, 0.6409], ["Mg", 0.9793, 0.1357, 0.2326], ["O", 0.4042, 0.1999, 0.864], ["N", 0.2436, 0.9519, 0.2265], ["Mg", 0.2121, 0.3416, 0.5472], ["Mg", 0.412, 0.9162, 0.5396], ["N", 0.961, 0.8816, 0.7703], ["Mg", 0.9526, 0.7188, 0.3893], ["O", 0.6743, 0.3903, 0.5085], ["Mg", 0.8808, 0.9097, 0.8808], ["Mg", 0.7338, 0.2779, 0.2594], ["O", 0.5576, 0.5518, 0.8093], ["N", 0.7037, 0.5941, 0.6898], ["Mg", 0.9269, 0.9166, 0.4647], ["O", 0.3541, 0.906, 0.6932], ["O", 0.7975, 0.1801, 0.3528], ["Mg", 0.7805, 0.1217, 0.8309], ["O", 0.848, 0.7322, 0.8899], ["O", 0.2611, 0.0864, 0.3189], ["N", 0.4048, 0.0812, 0.5027], ["Mg", 0.0917, 0.7677, 0.5329], ["Mg", 0.0001, 0.5906, 0.7641], ["Mg", 0.9933, 0.7122, 0.8641], ["O", 0.1771, 0.7405, 0.7837], ["N", 0.053, 0.2031, 0.7083], ["O", 0.9121, 0.6817, 0.5743], ["Mg", 0.9377, 0.0939, 0.6465], ["O", 0.8045, 0.4598, 0.2934], ["N", 0.1065, 0.5921, 0.2301], ["Mg", 0.7138, 0.765, 0.4111], ["Mg", 0.1255, 0.219, 0.8419], ["O", 0.1844, 0.553, 0.6545], ["Mg", 0.7311, 0.4725, 0.3588], ["Mg", 0.4816, 0.944, 0.2671], ["N", 0.5556, 0.7861, 0.6341], ["Mg", 0.2932, 0.814, 0.8442], ["O", 0.0294, 0.3167, 0.4101], ["Mg", 0.5745, 0.8686, 0.8068], ["Mg", 0.8551, 0.4928, 0.5488], ["Mg", 0.1938, 0.7441, 0.6576], ["Mg", 0.6434, 0.5507, 0.5001], ["O", 0.5456, 0.283, 0.7685], ["Mg", 0.9878, 0.3269, 0.4819], ["Mg", 0.0003, 0.5966, 0.2938], ["Mg", 0.9829, 0.4716, 0.6758], ["Mg", 0.8492, 0.1844, 0.7208], ["Mg", 0.932, 0.3776, 0.3625], ["Mg", 0.3528, 0.8113, 0.7507], ["N", 0.9579, 0.0028, 0.2867], ["Mg", 0.0626, 0.0208, 0.7116], ["Mg", 0.4365, 0.3564, 0.399], ["Mg", 0.7149, 0.5913, 0.8485], ["Mg", 0.0461, 0.8888, 0.6085], ["Mg", 0.6757, 0.216, 0.6353], ["N", 0.5782, 0.2811, 0.3896], ["H", 0.0521, 0.5712, 0.1981], ["H", 0.5719, 0.2948, 0.1942], ["H", 0.2329, 0.3272, 0.2107], ["H", 0.3308, 0.0279, 0.2109], ["H", 0.4257, 0.7052, 0.8869], ["H", 0.0595, 0.1311, 0.9209], ["H", 0.5683, 0.3459, 0.8898], ["H", 0.0654, 0.5502, 0.9146]]}, "definitions": "The barrier for holes is the channel's valence edge less the insulator's, and that for electrons is the insulator's conduction edge less the channel's. By our own rule, the glass's valence edge passes over one filled level for every 20 anions, which in oxides usually puts it 0.2 to 0.7 eV under the highest, and with nitrogen can put it further. Its conduction edge passes over up to as many empty levels that are spread over fewer than ten atoms.", "run_times": ["r²SCAN and HSE06 on the channel in our DFT code, 2 runs (3 to 12 atoms): 24 to 45 s each on 16 vCPUs (AMD EPYC, Intel Xeon).", "melt, quench and vibrations of the glass with PET-MAD, 6 runs (140 atoms): 3,152 to 3,461 s each on 4 vCPUs (AMD EPYC).", "r²SCAN relaxation of the glass in our DFT code, 6 runs (140 atoms): 93 to 361 s each on 16 vCPUs (AMD EPYC).", "levels of the glass in our DFT code, once with HSE06 and twice with dielectric-dependent PBE0, 6 runs (140 atoms): 344 to 725 s each on 16 vCPUs (AMD EPYC, Intel Xeon).", "melt and quench of the film with PET-MAD, 16 runs (176 atoms): 1,293 to 3,544 s each on 4 vCPUs (AMD EPYC, Intel Xeon).", "relaxation of the sheet on the film with PET-MAD and D3, 16 runs (212 atoms): 464 to 1,231 s each on 4 vCPUs (AMD EPYC, Intel Xeon).", "r²SCAN+rVV10 relaxation of the stack in our DFT code, 16 runs (212 atoms): 99 to 237 s each on 16 vCPUs (AMD EPYC, Intel Xeon)."]}